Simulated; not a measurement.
{"formula": "CaPb2P2", "space_group": "P6_3/mmc", "property": "band gap", "method": {"name": "HSE06, without phonons or spin–orbit coupling, but for the values that name the coupling", "program": "dft", "known_error": "In our tests on 27 semiconductors to which it gave under 1 eV, HSE06 missed the measured gap by 0.2 eV on average."}, "notes": ["HSE06's band edges were sought on its k-mesh, at points where the ground state's bands lie at or near their edges, and where its own levels pointed to a narrower gap. So a place that symmetry doesn't fix is usually taken from those bands, and is only rough.", "The change that spin–orbit coupling makes to the gap is from HSE06 made self-consistent with it.", "Coordinates of k are in the reciprocal axes of the conventional cell."], "structure": {"cell": {"a": 4.038, "c": 20.968}, "sites": [["Ca", "2a", 0, 0, 0], ["Pb", "4f", "1/3", "2/3", 0.1538], ["P", "4f", "1/3", "2/3", 0.5839]], "relaxed_in": "r²SCAN+rVV10", "starting_structure": "a calculated one, made by putting other elements into a structure from the Materials Project or the Crystallography Open Database and relaxing it with the learned potential PET-OMat"}, "values": {"band_gap_eV": 0.54, "gap_type": "indirect", "valence_top_at": "Γ", "conduction_bottom_at": "near k = (0.35, 0, 0)", "least_direct_gap_eV": 0.81, "least_direct_gap_at": "Γ", "band_gap_with_spin_orbit_eV": 0.53, "least_direct_gap_with_spin_orbit_eV": 0.71}, "ground_state": {"method": "r²SCAN+rVV10", "program": "dft", "energy_above_hull_meV_per_atom": 32, "band_gap_eV": 0.34, "band_gap_with_spin_orbit_eV": 0.33, "magnetic_order": "none"}, "notes_on_the_results": {"notes": ["The coupling changes the ground state's gap by at most a third, and on average narrows its direct gaps by under a third of the least one, so the bands are taken not to be inverted by it.", "The remaining notes are on the crystal's structure and ground state.", "The crystal lies 32 meV per atom above another structure of this formula, one from Alexandria in space group R-3m."]}, "run_times": {"this_property": ["HSE06 single point with band energies, 3 runs (10 atoms): from 9 s (25 k-points, bands at 4 k-points) to 38 s (98 k-points, bands at 4 k-points) on 16 vCPUs, summing to 56 s.", "HSE06+SOC single point with band energies (10 atoms, 72 k-points, bands at 1 k-point): 60 s on 32 vCPUs (AMD EPYC).", "Together these used 47 vCPU-minutes."]}}